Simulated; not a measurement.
{"formula": "Ba4GdCo3O12", "space_group": "Cm", "property": "relaxed structure and formation energy", "method": {"name": "r²SCAN+U (U = 2.3 eV on Co)", "program": "dft", "known_error": "On oxides and halides with a U in our tests, it missed measured formation enthalpies by 0.03 eV per atom and volumes by 1% on average. Its competing phases and elements may have used any of our builds. Put on one zero, their energies agreed within 0.13 meV per atom in nine of ten, but about one magnetic run in fifty ended in another state."}, "notes": ["A learned potential took the relaxation's first steps, and DFT finished it. No distortion of lower symmetry was looked for, except any that an order of spins or orbitals brings, so the crystal may be unstable against one.", "The hull is built from a list of measured and predicted phases of these elements, in the same method. Most of those were relaxed by a learned potential and then loosely by DFT, which in a few left the potential's cell as it was.", "The energies of the metals with a U, and of O₂, F₂ and Cl₂, each have a shift that is fitted to measured formation enthalpies.", "A label such as Ba1 counts that element's sites, in the structure's order.", "The formation energy is relative to bcc Ba, ferromagnetic hcp Gd, Co's fitted energy and O₂'s fitted energy.", "In our tests on oxides, the gap in r²SCAN with a U missed measured ones by 0.5 eV on average, and was about as often too wide as too narrow.", "r²SCAN+U can choose the wrong magnetic order, or give one to a crystal that really has none.", "With a U, an order of the d orbitals can distort a crystal far more than it really does."], "caution": "Some of these results are doubtful; see the notes after them.", "values": {"formation_energy_eV_per_atom": -2.238, "energy_above_hull_meV_per_atom": 21, "band_gap_eV": 0.59, "gap_is_direct": false, "least_direct_gap_eV": 0.84, "density_g_per_cm3": 6.52, "volume_Å3_per_atom": 13.69, "magnetic_order": "ferrimagnetic", "kind_of_order_is_decided_in_this_method": false, "net_moment_μB_per_formula_unit": 7.0, "dimensions_of_bonding": 3, "is_polar": true, "nearest_neighbours_Å": {"Co–O": 1.79, "Gd–O": 2.17, "Ba–O": 2.8}, "neighbours": {"Ba1, Ba2, Ba3 and Ba4": "12 O at 2.80 to 3.21 Å", "Gd": "6 O at 2.17 to 2.26 Å [GdO₆ octahedron, angles 86 to 92°]", "Co1 and Co2": "6 O at 1.83 to 1.95 Å [CoO₆ octahedron, angles 80 to 96°]", "Co3": "6 O at 1.79 to 1.93 Å [CoO₆ octahedron, angles 80 to 98°]", "O1, O2, O6 and O7": "1 Co at 1.79 to 1.84 Å, 1 Gd at 2.17 to 2.26 Å and 4 Ba at 2.86 to 3.21 Å", "O3, O4, O5 and O8": "2 Co at 1.85 to 1.95 Å (80 to 82° apart) and 4 Ba at 2.80 to 2.96 Å"}, "shortest_distances_of_other_pairs_Å": {"Co–Co": 2.46, "Ba–Co": 3.42, "Ba–Gd": 3.6, "Ba–Ba": 3.93}, "lowest_mixture_of_other_formulas": [{"formula": "BaCoO3", "space_group": "P6_3/mmc", "share_of_atoms": 0.625, "formation_energy_eV_per_atom": -1.956, "structure_is_from": "the Materials Project"}, {"formula": "Ba2CoO4", "space_group": "P2_1/c", "share_of_atoms": 0.175, "formation_energy_eV_per_atom": -2.26, "structure_is_from": "the Materials Project"}, {"formula": "Gd2O3", "space_group": "Ia-3", "share_of_atoms": 0.125, "formation_energy_eV_per_atom": -3.81, "structure_is_from": "the Materials Project"}, {"formula": "BaO2", "space_group": "I4/mmm", "share_of_atoms": 0.075, "formation_energy_eV_per_atom": -2.186, "structure_is_from": "the Materials Project"}], "energy_above_that_mixture_meV_per_atom": 21}, "structure": {"cell": {"a": 9.995, "b": 5.773, "c": 10.057, "beta": 109.35}, "sites": [["Ba", "2a", 0, 0, 0], ["Ba", "2a", 0.1491, 0, 0.4536], ["Ba", "2a", 0.4105, 0, 0.2325], ["Ba", "2a", 0.5666, 0, 0.7053], ["Gd", "2a", 0.2811, 0, 0.8492], ["Co", "2a", 0.6956, 0, 0.0852], ["Co", "2a", 0.7801, 0, 0.3443], ["Co", "2a", 0.8647, 0, 0.6063], ["O", "2a", 0.0524, 0, 0.7099], ["O", "2a", 0.5058, 0, 0.9818], ["O", "2a", 0.677, 0, 0.4741], ["O", "2a", 0.8859, 0, 0.2194], ["O", "4b", 0.1681, 0.2827, 0.2217], ["O", "4b", 0.2371, 0.2701, 0.9796], ["O", "4b", 0.3252, 0.2663, 0.7038], ["O", "4b", 0.3935, 0.2859, 0.4708]], "relaxed_in": "r²SCAN+U (U = 2.3 eV on Co)", "before_relaxation": {"source": "a guess, made by putting other elements into another crystal's structure, and relaxing or resizing it with learned potentials", "space_group": "R-3m", "cell": {"a": 5.767, "c": 28.344}, "sites": [["Ba", "6c", 0, 0, 0.1297], ["Ba", "6c", 0, 0, 0.2844], ["Gd", "3a", 0, 0, 0], ["Co", "3b", 0, 0, 0.5], ["Co", "6c", 0, 0, 0.4132], ["O", "18h", 0.1441, 0.8559, 0.4581], ["O", "18h", 0.1534, 0.8466, 0.6209]]}}, "notes_on_the_results": {"notes": ["The crystal's structure is within 0.1 Å of space group R3m.", "The crystal's relaxation began in space group R-3m with 20 atoms in the primitive cell, and didn't keep that symmetry.", "Through their 12 O, Ba1 and Ba4 each share faces with 7 Ba, 3 Gd and 4 Co, and corners with 9 Ba and 3 Co. Through their 12 O, Ba2 and Ba3 each share faces with 7 Ba, 1 Gd and 6 Co, and corners with 9 Ba and 3 Co. Through its 6 O, Gd shares faces with 8 Ba, and corners with 6 Co. Through their 6 O, Co1 and Co3 each share faces with 7 Ba and 1 Co, and corners with 3 Ba and 3 Gd. Through its 6 O, Co2 shares faces with 6 Ba and 2 Co, and corners with 6 Ba.", "Another structure of this formula, one built by analogy with a form of Ba₄NdIr₃O₁₂, in space group R-3m, lies 3 meV per atom above the crystal, which counts as a tie, and has nearly the same volume.", "The magnetic order is undecided, since the order that was lowest in rougher runs has no final run on this structure.", "The pattern of the opposed spins is in doubt, since the order that was lowest in rougher runs seems to lack a change of structure by which the ground state gained.", "Against the structure on which the magnetic orders were first compared, the lowest one's relaxation shifts atoms by up to 0.08 Å.", "Occupations of the d shells' natural orbitals, out of 1 for each spin, with U = 2.3 eV on Co: Co2, majority 1.00 × 2, 0.99, 0.54, 0.53 and minority 0.99 × 2, 0.46, 0.40, 0.23; Co1, majority 1.00, 0.99 × 2, 0.55, 0.54 and minority 0.99 × 2, 0.41 × 2, 0.20; Co3, majority 1.00 × 2, 0.99, 0.65, 0.64 and minority 0.99, 0.53, 0.52, 0.33 × 2.", "The electrons with a U may settle in several states, and this is the lowest that a search found in this cell. The orbitals with a U have less symmetry than the starting structure, and the atoms were free to follow.", "The band gap runs from the top of the valence bands at Γ in the minority spin to the bottom of the conduction bands at the zone-boundary point k = (1, 0, −0.5) in the other. The least direct gap within one spin lies at a point near k = (0.64, 0, −0.33). Here k is in the reciprocal axes of the conventional cell."]}, "run_times": {"relaxation_and_ground_state": ["The learned potential PET-OMat, first guess at the structure, which DFT may not use (20 atoms): 9 s on 4 vCPUs (AMD EPYC).", "r²SCAN+U single point, 20 runs (20 atoms, spin-polarised): from 27 s to 2.8 min (both of those: 32 k-points) on 4 vCPUs (Intel Xeon), summing to 26 min.", "r²SCAN+U single point, 63 runs (spin-polarised): from 12 s (20 atoms, 108 k-points, light settings) to 6.2 min (40 atoms, 80 k-points) on 16 vCPUs, summing to 50 min.", "r²SCAN+U search for the lowest filling of the orbitals, 5 runs (20 atoms, spin-polarised, light settings): from 2.0 min to 32 min (both of those: 15 k-points) on 4 vCPUs (Intel Xeon), summing to 1.7 h.", "r²SCAN+U relaxation, 25 runs (spin-polarised): from 37 s (20 atoms, 192 k-points, 2 steps) to 12 min (40 atoms, 80 k-points, 14 steps) on 16 vCPUs, summing to 77 min.", "r²SCAN+U single point, 9 runs (spin-polarised, light settings): from 56 s to 4.1 min (both of those: 20 atoms, 96 k-points) on 16 vCPUs, summing to 18 min.", "r²SCAN+U single point (20 atoms, 24 k-points, spin-polarised, light settings): 2.7 min on 4 vCPUs (Intel Xeon).", "r²SCAN+U relaxation, unconverged (20 atoms, 64 k-points, spin-polarised, 32 steps): 17 min on 16 vCPUs (Intel Xeon).", "r²SCAN+U relaxation (20 atoms, 64 k-points, spin-polarised, 26 steps): 20 min on 16 vCPUs (Intel Xeon).", "r²SCAN+U single point with band energies, 3 runs (20 atoms, 192 k-points, spin-polarised): from 56 s (bands at 10 k-points) to 3.0 min (bands at 163 k-points) on 16 vCPUs (Intel Xeon), summing to 5.1 min.", "Together these used 59 vCPU-hours."]}}